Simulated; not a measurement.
{"formula": "K4AgPu3O12", "space_group": "Im-3m", "property": "a calculation that gave no result", "of": {"calculation": "the phonons' Boltzmann equation", "settings": {"functional": "r2SCAN", "temperature": 300, "grain": 100}}, "method": {"name": "the phonons' Boltzmann equation, for the crystal as relaxed in r²SCAN", "program": "dft"}, "notes": ["The remaining notes are on the crystal's structure and ground state.", "A partly filled 5f shell has several states in r²SCAN, and a calculation can end in one that is up to 0.1 eV per atom above the lowest, with another gap and another ranking of the magnetic orders.", "r²SCAN puts the filled 5f levels of plutonium too high and the empty ones too low, so the real gap may be much wider than r²SCAN's, as it was by 1.5 to 2 eV in our tests of three dioxides.", "r²SCAN can choose the wrong magnetic order, or give one to a crystal that really has none."], "caution": "The crystal's structure or ground state is in some doubt; see the notes after the results.", "structure": {"cell": {"a": 8.538}, "sites": [["K", "8c", 0.25, 0.25, 0.25], ["Ag", "2a", 0, 0, 0], ["Pu", "6b", 0, 0.5, 0.5], ["O", "12d", 0.25, 0, 0.5], ["O", "12e", 0.2817, 0, 0]], "relaxed_in": "r²SCAN", "starting_structure": "a calculated one from the Alexandria database"}, "ground_state": {"method": "r²SCAN", "program": "dft", "energy_above_hull_meV_per_atom": 0, "magnetic_order": "antiferromagnetic", "kind_of_order_is_decided_in_this_method": false}, "notes_on_the_results": {"notes": ["The conductivity isn't settled, since in 1 of the first 2 pairs of displaced supercells the electrons settled with other magnetic moments than the crystal's at rest.", "The remaining notes are on the crystal's structure and ground state.", "The ground state's moments on plutonium are the spins alone, without the orbital moments that spin–orbit coupling brings. The real moments on plutonium, and their order, may be quite different, or they may vanish.", "The magnetic order is undecided, since the lowest states are too close to rank with confidence.", "The gap depends on the order: in r²SCAN and on the same k-points, another state, with a net moment of 1.0 μB per formula unit, has a gap that is 0.23 eV wider.", "In its magnetic order, a distortion shifts atoms by up to 0.07 Å, which is averaged out in the structure that is given.", "The ground state's band edges weren't searched for again with spin–orbit coupling, so its gap with that may be too wide."]}, "run_times": {"this_calculation": ["Drawing of randomly displaced supercells: 2 s on 4 vCPUs (Intel Xeon).", "r²SCAN single point, unfinished, 2 runs (200 atoms, 4 k-points, spin-polarised): 5.0 h each on 16 vCPUs (Intel Xeon).", "r²SCAN single point, with its SCF unconverged, 2 runs (120 atoms, 4 k-points, spin-polarised): 20 to 21 min each on 16 vCPUs (Intel Xeon).", "r²SCAN single point, 2 runs (120 atoms, 4 k-points, spin-polarised): 55 to 93 min each on 32 vCPUs (Intel Xeon).", "Together these used 250 vCPU-hours."]}}